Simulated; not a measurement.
{"film": "amorphous In–Ga–Zn oxide (In:Ga:Zn = 5:1:6)", "defect": "one added H", "series": "Added H atoms in amorphous In–Ga–Zn oxide (In:Ga:Zn = 5:1:6), from site to site", "method": "Plane-wave PAW DFT in our DFT code, at the one k-point (¼, ¼, ¼) and at the film's own fixed lattice. r²SCAN found the structures, with the middle of a smooth cutoff at 330 eV in the searches and then at 540 eV. HSE06, DD-PBE0 and HISS are single points at those structures, at 510 eV. DD-PBE0 has 1/ε∞ = 0.256 of exact exchange, by the film's calculated ε∞, and HISS is a double range-separated hybrid. An even number of electrons was relaxed without spin, and then tested for a lower magnetic state in r²SCAN, but in the hybrids only at saddles with a narrow gap. \"HSE06, relaxed\" is no single point, but has each structure converged again in HSE06. At each charge DFT relaxed starting structures about the site, and for a full shell that stayed there a learned potential proposed more. The lowest form at the site was taken, which needn't be the lowest in the cell. Where hops were searched, it then settled, step by step, into any lower minimum that it reaches with its electrons kept, either over less than 0.2 eV or, if that minimum is no hop away, by a way no higher than its lowest hop. Values are for the settled form unless they say otherwise. H was searched throughout one sphere, of radius 3.5 Å about an O, so its forms lie at different places. At +1 it's a hydroxyl. At −1 it was searched as H⁻ on metal, and separately as a hydroxyl beside two electrons that metals trap within 4.2 Å of the H, and a level takes the lower of those in each method unless it says otherwise. That second search mostly began by drawing two metals together as the O between them made way. It had no learned potential, hops or settling, so how fast its form arises is unknown, and charge 0 wasn't started from it. A formation energy has the Fermi level at the conduction edge, counts O from ½O₂ and H from ½H₂ at rest, and has Kumagai and Oba's correction for a charge's images. A level (q/q′) is the Fermi level at which those charges tie. Levels are counted from the same method's conduction edge in the perfect cell, with its atoms at rest, so a negative one is in the gap and a positive one in the band. That edge is at Γ, from a 2×2×2 mesh. Electrons that spread over more than a quarter of the atoms are the band's, and give no value. Atoms' shares and charges, lengths and harmonic wavenumbers are r²SCAN's. A free energy adds the ideal gas and three modes for each atom that comes or goes, and no other change in the film's vibrations or edges. To see whether the glass itself had relaxed, each full shell's form was undone, with any missing O put back in the best of up to 25 holes. A form one hop away wasn't, and may include such a gain. It's the end of one of the lowest few hops, and others may end lower. In, Ga and Zn count as bonded to O within 2.65, 2.35 and 2.5 Å, and to H within 2.45, 2.2 and 2.25. A bond to O is broken or made if it passes that by 0.15 Å on both sides. Coordinates are in Å from the O, the vacant site, the H or the middle of two H.", "film's_making": "The film is modelled by 7 cubic, periodic and stoichiometric cells of 162 atoms, with no surface and no hydrogen of their own. A learned potential cooled each from a melt, at 10 K/ps from 1,900 to 700 K, at no pressure. 1 more of this film's cells was dropped for beginning to crystallise. r²SCAN relaxed the cells to zero pressure, though a cube keeps a shear stress of about 1 GPa, and aged them: it put a vacancy (neutral, and +2) or a proton at each O, or a hydride beside each metal atom, relaxed, undid that and relaxed again, and kept any form that was over 0.04 eV lower with no O–O or metal–metal bond. A wider search can still find lower ones. A sputtered or ALD film isn't made so, and its structure may differ.", "known_errors": "At 34 sites r²SCAN's search was repeated with twice the effort and another seed. Of their 60 forms, 49 kept their energy within 0.05 eV. Seven came out lower, by up to 0.4 eV (about 30% of r²SCAN's gap), and four higher, by up to 0.75. Forms in five compositions were relaxed again in cells eight times as large, in r²SCAN at the lower cutoff and with no new search. Some bare vacancies then gave their electrons to the band, and fell by 0.4 to 1.5 eV (30% of r²SCAN's gap or more), so the small cell can hold forms that a film wouldn't. They were all three neutral ones whose filled level lay within 0.3 eV of the conduction edge, three of 13 from there to 0.7, and seven of nine at +1 within 0.6, but none of 13 deeper forms. With electrons kept at the defect, 39 levels moved by 0.05 eV (root mean square; 4% of that gap), and 81 formation energies by 0.06, but 20 others, in which more than five atoms move over 0.5 Å, by 0.18 (15%). At the same structures, 16 r²SCAN levels differed in VASP by 0.04 eV, and 40 formation energies by 0.07 (root mean squares; 3 and 5% of the gap). From each method's conduction edge, 29 levels lay on average 0.57 eV higher in r²SCAN than in the RPA with G₀W₀'s edge, and 0.40 higher in HSE06 (19 and 14% of G₀W₀'s gap). DD-PBE0's and HISS's differed from the RPA's by 2 and 5% of it (root mean squares), though their gaps are 17% wider. Those tests were made before the hydroxyl was searched at −1. With about twice the starts its energy stayed within 0.05 eV at 17 of 24 sites, fell at six, by up to 0.3 eV (about 25% of r²SCAN's gap), and rose at one, by 0.4. A site then also starts from the whole cell's other minima, which lowered about one in eight, by a median of 0.3 eV and up to 1.2. Others may be missed by as much. In cells eight times as large, 20 forms with two electrons trapped beside one H were relaxed again too. Five of the nine whose filled level lay over r²SCAN's conduction edge or within 0.3 eV of it gave them to the band, but none of 11 deeper ones. With their electrons kept, their levels moved by 0.05 eV (root mean square; 3% of r²SCAN's gap). With the hydroxyl, 13 r²SCAN levels differed in VASP by 0.02 eV (2% of the gap), and 11 lay on average 0.57 eV over the RPA's, HSE06's 0.36 over, DD-PBE0's 0.04 under and HISS's 0.06 over (19, 12, 1 and 2% of G₀W₀'s gap). The correction for images puts its whole charge at the H, which by a model of two point charges lowers its level by about 0.02 eV.", "lab_check": "We found no measured thermodynamic level or formation energy of this defect in an amorphous film, so those and their trends with composition are unchecked. r²SCAN and HSE06 make H a shallow donor in crystalline ZnO, In₂O₃ and β-Ga₂O₃, as H or muonium is observed to be, while DD-PBE0 and HISS put its (+1/−1) level 0.3 eV under β-Ga₂O₃'s conduction edge. In dense amorphous InGaZnO₄ each method makes the lowest H⁺ stabler than the lowest H⁻ up to the conduction edge, in all eight cells, and in HSE06 no neutral atom was stable at any of 58 sites, as measured carriers and muons imply. A hydroxyl beside two trapped electrons, which was searched after that check, is stabler than the cell's lowest H⁺ at the edge in one of them in DD-PBE0 and HISS, and in none in r²SCAN or HSE06. With no bar set, H⁻'s filled level there (at the 50 or so sites where it stood out from the valence band) was on average 27% shallower in HSE06 than a measured state that grows with H but may be OH's, and 3 to 6% deeper in HISS and DD-PBE0. Five of hydrogen's harmonic wavenumbers in crystalline ZnO and In₂O₃ were 5.3% from measured ones in r²SCAN (root mean square, with the stretches' anharmonicity taken out), which just misses our bar of 5%. HSE06's gap of amorphous InGaZnO₄ is 21% under measured ones, and DD-PBE0's and HISS's are 8 to 9% over.", "cell": {"atoms": "In30 Ga6 Zn36 O90", "side_Å": 12.73, "film's_density_g/cm³": 6.14}, "site": "cell 7, site 100, an O that was chosen at random, apart from its cell's others", "cell's_gap_eV": {"r²SCAN": 1.12, "HSE06": 2.21, "DD-PBE0": 2.95, "HISS": 3.11, "HSE06, relaxed": 2.25}, "calculated_static_permittivity_in_the_correction": 13.6, "charges": [{"charge": "+1", "starting_structures": "55, of which 16 went to another place or bonding", "hydrogen_is": "a hydroxyl", "hydrogen": [{"nearest_O_Å": 1.02, "next_O_Å": 1.52, "between_those_O_Å": 2.53, "nearest_O's_metals": "Zn at 2.05 Å (4 O), In at 2.18 Å (6 O), In at 2.22 Å (5 O)", "Bader_charge_e": 0.6}], "from_the_chosen_site_Å": 3.07, "film's_change": {"furthest_move": "Zn by 0.68 Å", "move_over_0.5_Å": "1 Zn and 1 O", "bonds_broken": "2 In–O and 2 Zn–O", "bonds_made": "1 In–O and 1 Zn–O"}, "atoms_within_3.5_Å_xyz": "H 0.00 0.00 0.00; O 0.36 -0.59 -0.75; O -0.66 0.91 1.02; Zn -0.04 -2.18 0.48; In -0.76 2.28 -0.54; Zn 1.03 1.22 1.93; In 2.29 0.41 -1.02; O 2.31 -0.30 1.13; O -2.00 -1.66 -0.15; In -1.46 -0.80 -2.01; O 1.27 2.30 -0.99; In -2.16 -0.47 1.75; O -0.35 -1.72 2.31; O -1.18 1.27 -2.48", "H's_wavenumbers_cm⁻¹": [2604, 1310, 1180], "formation_energy_eV": {"r²SCAN": -1.05, "HSE06": -0.89, "DD-PBE0": -0.57, "HISS": -0.53, "HSE06, relaxed": -0.86}, "of_which_the_images'_correction_in_r²SCAN_eV": 0.1, "to_add_for_a_free_energy_eV": {"for its H, against 0.05 bar of H₂": {"100 °C": 0.43}}}, {"charge": "0", "searched_without": "any start from the hydroxyl beside trapped electrons, which with one electron may be a form too, and the lowest", "starting_structures": "2, of which 1 gave electrons to the conduction band", "hydrogen_is": "H on metal", "hydrogen": [{"nearest_O_Å": 2.143, "its_metals": "Zn at 1.78 Å (4 O), Zn at 1.91 Å (4 O), In at 2.09 Å (5 O), Zn at 2.15 Å (5 O)", "Bader_charge_e": -0.24}], "from_the_chosen_site_Å": 2.62, "film's_change": {"furthest_move": "O by 0.18 Å"}, "formation_energy_eV": {"r²SCAN": 2.05, "HSE06": 2.36, "DD-PBE0": 2.37, "HISS": 2.53}}, {"charge": "−1", "searched_as": "H⁻ on metal", "starting_structures": "45, of which 4 went to another place or bonding and 17 gave electrons to the conduction band", "hydrogen_is": "H on metal", "hydrogen": [{"nearest_O_Å": 2.381, "its_metals": "Zn at 1.63 Å (3 O), Zn at 1.86 Å (5 O), In at 2.01 Å (5 O), Zn at 2.16 Å (4 O)", "Bader_charge_e": -0.47}], "from_the_chosen_site_Å": 2.48, "film's_change": {"furthest_move": "O by 0.62 Å", "move_over_0.5_Å": "2 O", "bonds_broken": "2 In–O and 2 Zn–O", "bonds_made": "1 Zn–O"}, "atoms_within_3.5_Å_xyz": "H 0.00 0.00 0.00; Zn 0.19 1.59 -0.31; Zn 1.48 -0.92 0.64; In -1.26 -0.19 1.55; Zn -0.34 -0.96 -1.90; O -0.82 1.02 -1.99; O -0.30 -2.12 1.11; O 1.54 -1.31 -1.44; O 0.76 -0.14 2.46; O -1.02 2.08 1.22; O 2.66 0.74 0.55; O -2.96 0.02 0.23; O -1.84 -2.12 -1.41; In -2.72 1.72 -1.14; O 1.32 3.09 -0.70", "H's_wavenumbers_cm⁻¹": [1605, 1082, 881], "highest_filled_Kohn–Sham_level_with_over_8%_on_H,_where_near_or_over_the_valence_edge_eV": {"r²SCAN": -0.73, "HSE06": -1.64, "DD-PBE0": -2.37, "HISS": -2.42, "HSE06, relaxed": -1.71}, "formation_energy_eV": {"r²SCAN": 1.48, "HSE06": 1.21, "DD-PBE0": 0.88, "HISS": 0.73, "HSE06, relaxed": 1.18}, "of_which_the_images'_correction_in_r²SCAN_eV": 0.08, "to_add_for_a_free_energy_eV": {"for its H, against 0.05 bar of H₂": {"100 °C": 0.34}}}, {"charge": "−1", "searched_as": "a hydroxyl beside two trapped electrons", "starting_structures": "97, of which 54 gave electrons to the conduction band, 21 went to another place or bonding and 8 trapped their charge elsewhere in the film", "hydrogen_is": "a hydroxyl", "hydrogen": [{"nearest_O_Å": 0.981, "next_O_Å": 1.87, "between_those_O_Å": 2.79, "nearest_O's_metals": "Zn at 2.02 Å (4 O), Zn at 2.04 Å (5 O), In at 2.42 Å (5 O)", "Bader_charge_e": 0.59}], "trapped_electrons": {"of_the_highest_filled_level": "In with 5 O has 22% (and gains 0.69 e), Zn with 3 O has 16% (and gains 0.30 e)", "closest_of_those_metals": "In–Zn at 2.52 Å, against 2.97 in the perfect film"}, "from_the_chosen_site_Å": 3.4, "film's_change": {"furthest_move": "O by 2.15 Å", "move_over_0.5_Å": "2 O, 2 In and 1 Zn", "bonds_broken": "4 In–O and 2 Zn–O", "bonds_made": "1 In–O and 2 Zn–O"}, "atoms_within_3.5_Å_xyz": "H 0.00 0.00 0.00; O -0.87 0.40 -0.21; O 1.21 -1.41 0.18; Zn -1.17 -0.71 -1.87; Zn -0.86 2.24 -1.09; In -1.62 0.31 2.09; In 2.16 -1.00 -1.62; O 0.92 2.74 -0.26; In 1.62 -0.85 2.25; O -1.58 -2.44 -0.85; Zn 0.24 -3.03 -0.25; O 0.47 -0.85 -2.90; O -0.22 -1.73 2.76; O 2.44 1.17 -2.01; O 2.90 0.70 1.63; In 2.86 1.98 0.06", "H's_wavenumbers_cm⁻¹": [3409, 1039, 754], "trapped_electrons'_Kohn–Sham_level_eV": {"r²SCAN": -0.14, "HSE06": -0.71, "DD-PBE0": -1.4, "HISS": -1.2, "HSE06, relaxed": -0.83}, "formation_energy_eV": {"r²SCAN": 0.01, "HSE06": -0.23, "DD-PBE0": -0.56, "HISS": -0.56, "HSE06, relaxed": -0.27}, "of_which_the_images'_correction_in_r²SCAN_eV": 0.05, "to_add_for_a_free_energy_eV": {"for its H, against 0.05 bar of H₂": {"100 °C": 0.44}}, "relaxed_at_+1,_in_r²SCAN_at_the_lower_cutoff": {"over_the_form_given_at_+1_eV": 0.57, "film's_furthest_atom_from_its_first_place_Å": 1.76}}], "level_(+1/−1)_from_the_conduction_edge_eV": {"r²SCAN": 0.53, "HSE06": 0.33, "DD-PBE0": 0.0, "HISS": -0.01, "HSE06, relaxed": 0.3}, "that_level_with_each_form_at_−1_eV": {"searched as H⁻ on metal": {"r²SCAN": 1.26, "HSE06": 1.05, "DD-PBE0": 0.72, "HISS": 0.63, "HSE06, relaxed": 1.02}, "searched as a hydroxyl beside two trapped electrons": {"r²SCAN": 0.53, "HSE06": 0.33, "DD-PBE0": 0.0, "HISS": -0.01, "HSE06, relaxed": 0.3}}, "stable_charge_at_the_conduction_edge,_before_any_hop": {"r²SCAN": "+1", "HSE06": "+1", "DD-PBE0": "+1", "HISS": "−1", "HSE06, relaxed": "+1"}, "those_methods_agree_on_it": false, "notes": ["At charge 0, in relaxed HSE06, the electrons lie in the conduction band, so there is no value.", "At charge 0, the program warns of gap_may_close in relaxed HSE06.", "At charge 0, relaxing in HSE06 led to another structure, with a move of 1.4 Å, so that has no value.", "In the second form at −1, in r²SCAN, the highest filled level lies over the conduction edge or within 0.3 eV of it, so in a larger cell the band may take its electrons.", "In the second form at −1, the film doesn't go back once the defect is undone, but in r²SCAN stays 0.73 eV over where it began."], "note_on_the_runs": "A run of rough relaxations has up to four, with the time of all and the steps of the longest.", "run_times": ["rough r²SCAN relaxations of a search, in our DFT code, 31 runs (162 to 163 atoms): 50 to 465 s each on 8 vCPUs (AMD EPYC, Intel Xeon).", "relaxations with a learned potential, and not DFT, 2 runs (163 atoms): 5 to 6 s each on one shared H100.", "r²SCAN relaxation and single point, in our DFT code, 6 runs (162 to 163 atoms): 150 to 857 s each on 8 vCPUs (AMD EPYC, Intel Xeon).", "single points in HSE06, DD-PBE0, HISS, with the search for lower states, in our DFT code, 4 runs (162 to 163 atoms): 37 to 128 s each on one H200.", "HSE06 relaxation and single point, in our DFT code, 4 runs (162 to 163 atoms): 23 to 79 s each on one H200.", "r²SCAN force constants by finite differences, in our DFT code, 3 runs (163 atoms): 224 to 469 s each on 8 vCPUs (AMD EPYC).", "the molecule H₂ in each method, in our DFT code (2 atoms): 73 s on one H200.", "rough r²SCAN relaxations of a search, in our DFT code, 27 runs (162 to 163 atoms): 105 to 1,946 s each on 4 vCPUs (AMD EPYC, Intel Xeon).", "single points in HSE06, DD-PBE0, HISS, with the search for lower states, in our DFT code (163 atoms): 43 s on one H100.", "HSE06 relaxation and single point, in our DFT code (163 atoms): 28 s on one H100.", "r²SCAN relaxation and single point, in our DFT code (162 atoms): 15 s on one H200.", "single points in r²SCAN, HSE06, DD-PBE0, HISS, with the search for lower states, in our DFT code (162 atoms): 116 s on one H200.", "single points in HSE06, with the search for lower states, in our DFT code (162 atoms): 35 s on one H200."]}